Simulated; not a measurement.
{"formula": "Mg5MnS6", "space_group": "C2/m", "property": "dielectric response", "method": {"name": "r²SCAN finite displacements for the vibrations and the Born charges, by forces and Berry phases, and HSE06 perturbation theory for the electronic permittivity, at 0 K, in its magnetic order and averaged over that order's domains", "program": "dft", "known_error": "In our tests of this method on magnetic insulators in which HSE06 gave a value, most of them with a U, the electronic permittivity was typically 5% from the measured one (12 crystals, whose mean errors reached 10%), and the static one typically 7% (15, many measured at room temperature, whose mean errors reached 21%)."}, "notes": ["The indices and the reflectance, at normal incidence, hold well below the gap and above the vibrations, and the polarisability is by Clausius and Mossotti's relation. A single permittivity is a mean over directions, and the single index and the reflectance follow from the mean electronic permittivity. The principal indices are listed lowest first, and the birefringence is their spread.", "Tensors have x along a and y in the plane of a and b, and a Born tensor is that of the atom at its site's listed position, with a row for each direction of the field. An element's sites are numbered in the structure's order.", "The listed frequencies are harmonic, at Γ and transverse, with each degenerate set given once. Stability away from Γ wasn't calculated.", "The remaining notes are on the crystal's structure and ground state.", "r²SCAN can choose the wrong magnetic order, or give one to a crystal that really has none."], "caution": "Some of these results are doubtful; see the notes after them.", "structure": {"cell": {"a": 6.372, "b": 11.037, "c": 6.371, "beta": 109.47}, "sites": [["Mg", "2a", 0, 0, 0], ["Mg", "4g", 0, 0.3338, 0], ["Mg", "4h", 0, 0.1668, 0.5], ["Mn", "2d", 0, 0.5, 0.5], ["S", "4i", 0.2499, 0, 0.7498], ["S", "8j", 0.25, 0.3333, 0.7499]], "relaxed_in": "r²SCAN", "starting_structure": "a calculated one from the Alexandria database"}, "values": {"static_permittivity": 15.9, "electronic_permittivity": 5.24, "ionic_permittivity": 10.7, "refractive_index": 2.29, "principal_refractive_indices": [2.288, 2.29, 2.291], "birefringence": 0.002, "reflectance_below_the_gap": 0.154, "electronic_polarisability_Å3_per_formula_unit": 29.5, "static_permittivity_tensor": [[15.9, 0, 0], [0, 15.9, 0], [0, 0, 15.9]], "electronic_permittivity_tensor": [[5.25, 0, 0], [0, 5.24, 0], [0, 0, 5.24]], "born_charges_e": [{"site": "Mg1", "mean": 2.37, "tensor": [[2.44, 0, -0.01], [0, 2.2, 0], [-0.02, 0, 2.48]]}, {"site": "Mg2", "mean": 2.37, "tensor": [[2.26, 0, 0], [0, 2.38, 0], [0.01, 0, 2.48]]}, {"site": "Mg3", "mean": 2.29, "tensor": [[2.36, 0, 0], [0, 2.36, 0], [-0.01, 0, 2.14]]}, {"site": "Mn", "mean": 2.48, "tensor": [[2.5, 0, 0], [0, 2.5, 0], [0.01, 0, 2.45]]}, {"site": "S1", "mean": -2.35, "tensor": [[-2.42, 0, 0.11], [0, -2.29, 0], [0.1, 0, -2.34]]}, {"site": "S2", "mean": -2.37, "tensor": [[-2.33, 0.09, -0.05], [0.04, -2.4, 0.09], [-0.05, 0.08, -2.37]]}], "infrared_active_frequencies_cm-1": [129, 135, 135, 178, 191, 192, 212, 219, 226, 231, 234, 245, 246, 266, 279, 281, 291, 345], "permittivity_that_each_adds": [0.32, 0.35, 0.34, 0.01, 0.12, 0.13, 0.7, 0.74, 2.33, 1.78, 2.32, 0.76, 0.5, 0.14, 0.07, 0.04, 0.0, 0.03], "other_optical_frequencies_cm-1": [170, 177, 179, 181, 182, 184, 224, 224, 256, 257, 275, 284, 288, 295, 303], "highest_polar_longitudinal_frequency_cm-1": 397}, "ground_state": {"method": "r²SCAN", "program": "dft", "energy_above_hull_meV_per_atom": 13, "magnetic_order": "antiferromagnetic"}, "notes_on_the_results": {"notes": ["Those differ slightly, which adds to the error of any difference between the runs, and can by itself fail a check.", "Perturbation theory here doesn't take r²SCAN with spin, so the electronic permittivity is HSE06's, on the same structure. The field's k-mesh was a little too coarse. So HSE06's response is corrected by half of the change that PBEsol+U shows from that mesh to a converged one, since HSE06's electronic permittivity changed by about that share in our tests. Uncorrected, the mean electronic permittivity is 5.16.", "Of the 10.7 that the ions add to the mean permittivity, 2.33 comes from the vibration at 226 cm⁻¹ (kinetic energy 54% Mg and 43% S), 2.32 from that at 234 cm⁻¹ (54% Mg and 46% S) and 1.78 from that at 231 cm⁻¹ (55% S and 44% Mg). The lowest vibration that adds 0.1 or more is at 129 cm⁻¹ (75% Mn, 14% Mg and 11% S), and adds 0.32. The polar vibrations' mean frequency, weighted by what each adds and taken over inverse squares, is 210 cm⁻¹.", "The lowest optical vibration's kinetic energy is 75% Mn, 14% Mg and 11% S, and the highest one's 94% Mg.", "The structure's symmetry forbids piezoelectricity.", "For comparison, the crystal was relaxed again and calculated wholly in PBEsol, with a U of 3.9 eV on Mn. Its volume there is 0.9% smaller. Its gap on the k-mesh is then 2.56 eV. That gives a mean electronic permittivity of 5.87 and a static one of 15.9, with the lowest vibration at 130 cm⁻¹. That relaxation, and any run in PBEsol with phonons or Berry phases, count in this record's times, but not in its values.", "The remaining notes are on the crystal's structure and ground state.", "Without a U, the gap in r²SCAN of a compound with moments on an open d shell can be several times too narrow."]}, "run_times": {"this_property": ["r²SCAN finite-difference Γ-point phonons with their ground state (24 atoms, 50 k-points, spin-polarised): 5.3 min on 16 vCPUs (AMD EPYC).", "r²SCAN single point with Berry-phase polarisation, 37 runs (24 atoms, 75 k-points, spin-polarised): 12 s to 1.9 min each on 16 vCPUs, summing to 26 min.", "HSE06 single point (24 atoms, 12 k-points, spin-polarised): 23 s on 16 vCPUs (AMD EPYC).", "HSE06 DFPT permittivity and Born charges with their ground state (24 atoms, 12 k-points, spin-polarised): 19 min on 32 vCPUs (Intel Xeon).", "PBEsol+U single point (24 atoms, 24 k-points, spin-polarised): 22 s on 4 vCPUs (Intel Xeon).", "PBEsol+U single point, 2 runs (24 atoms, 108 k-points, spin-polarised): 13 to 17 s each on 16 vCPUs (AMD EPYC).", "PBEsol+U single point with band energies, 5 runs (24 atoms, 108 k-points, spin-polarised): from 15 s (bands at 15 k-points) to 84 s (bands at 107 k-points) on 16 vCPUs, summing to 4.8 min.", "PBEsol+U DFPT permittivity and Born charges with their ground state (24 atoms, 12 k-points, spin-polarised): 1.9 min on 16 vCPUs (Intel Xeon).", "PBEsol+U DFPT permittivity and Born charges with their ground state (24 atoms, 50 k-points, further k-points of its own for the field's response, spin-polarised): 3.8 min on 16 vCPUs (Intel Xeon).", "PBEsol+U relaxation (24 atoms, 24 k-points, spin-polarised, 5 steps): 14 s on 16 vCPUs (Intel Xeon).", "PBEsol+U DFPT Γ-point phonons, permittivity and Born charges with their ground state (24 atoms, 50 k-points, further k-points of its own for the field's response, spin-polarised): 1.7 min on 16 vCPUs (AMD EPYC).", "Together these used 22 vCPU-hours."]}}